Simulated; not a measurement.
{"formula": "Nb3RhC", "space_group": "Cmcm", "property": "optical response and colour of a metal", "method": {"name": "r²SCAN", "program": "dft", "known_error": "In our tests on 21 metals, its reflectance near 633 nm missed the measured one by 4 percentage points in the median, but by 19 to 28 in copper, TiN and AuAl₂, and in an earlier test by 38 in VN."}, "notes": ["The spectrum is that of independent particles, without local fields or spin–orbit coupling. The free electrons' damping isn't calculated, but taken as 0.1 eV. The transitions between bands are smeared by 0.1 eV, and their lifetimes, which would smooth peaks and dips, are left out.", "A reflectance is a flat surface's at normal incidence, and the colour is that of its mirror reflection in daylight. They and ε are means over polarisations. The film is free-standing and has that mean ε, and the sunlight is AM1.5G. The sphere is far smaller than the wavelength, and a value for a range is a mean over photon energy.", "The lowest plasmon is taken as the first energy at which ε₁ rises through zero with an ε₂ under 2, or under 5 if that zero is sharp. The strongest peak of energy loss can lie far higher. Over 8 eV ε₁ often grazes zero, so the plasmon can be many eV wide, and another zero could have counted. Its energy hasn't been tested against measurement."], "structure": {"cell": {"a": 3.117, "b": 11.052, "c": 8.655}, "sites": [["Nb", "4c", 0, 0.0465, 0.25], ["Nb", "8f", 0, 0.3705, 0.0512], ["Rh", "4c", 0, 0.7449, 0.25], ["C", "4a", 0, 0, 0]], "relaxed_in": "r²SCAN", "starting_structure": "a calculated one from the Alexandria database"}, "values": {"unscreened_plasma_energy_of_free_electrons_eV": 3.62, "least_unscreened_plasma_energy_over_polarisations_eV": 3.35, "polarisation_of_plasmon_and_onset": "along a", "lowest_plasmon_eV": 20.76, "interband_onset_eV": null, "reflectance_percent": {"450 nm": 52, "550 nm": 56, "633 nm": 59, "650 nm": 59}, "permittivity_at_633_nm": {"ε1": -1.3, "ε2": 26}, "interband_ε2": {"0.5 eV": 79, "0.75 eV": 59, "1 eV": 50, "1.25 eV": 40, "1.5 eV": 35, "2 eV": 25, "3 eV": 17, "5 eV": 14}, "plasmonic_quality_−ε1/ε2_at_633_nm": 0.05, "colour_CIELAB": {"L*": 80, "a*": 0, "b*": 4, "C*": 4}, "sunlight_absorbed_by_an_opaque_piece_percent": 39, "daylight_through_a_10_nm_film_percent": 19, "width_of_hyperbolic_range_eV": 0.0, "absorption_of_a_small_sphere_in_water_um2_per_um3": {"400 to 700 nm": 13, "700 to 1350 nm": 3.8}, "mean_interband_ε2_from_800_to_2500_nm": 50}, "ground_state": {"method": "r²SCAN", "program": "dft", "energy_above_hull_meV_per_atom": 53, "magnetic_order": "none"}, "notes_on_the_results": {"notes": ["The free electrons' plasma energy is 3.62 eV (3.9 along a, 3.4 along b and 3.5 along c). The plasmon is given for light polarised along a, where the crystal conducts best. That polarisation's ε₁ first rises through zero at 3.20 eV, but with an ε₂ of 19 that is too damped to count as a plasmon. The lowest zero that is sharp, or has little loss, is the plasmon at 20.76 eV.", "For light polarised along a, the ε₂ of the transitions between bands is already over 1 at 0.3 eV, the lowest energy that is looked at, so no onset is given. A clear window, in which it stays under 1 just above the plasmon, is looked for only where the plasmon lies under 5 eV.", "At 633 nm, by axis, ε is −4.6 + 29i along a, 2.6 + 26i along b and −1.9 + 22i along c. Depending on the polarisation, it reflects 62% along a, 57% along b and 57% along c, a contrast of 6 points by the unrounded values.", "The absorption of a small sphere of it in water has no strong, clear peak between 0.5 and 5 eV, but rises to 39 μm² per μm³ by 5 eV. The sphere's plasmon needs ε₁ near −3.5 and a small ε₂.", "From 1.75 eV to 3.19 eV, ε₁ is negative for one polarisation and positive for another, and that is the widest of several such stretches. But to count as hyperbolic it has to be larger in size than ε₂ in both, and no such range is 0.05 eV wide. Within that stretch it comes nearest at 1.96 eV, where ε is −4.6 + 29i along a, 2.6 + 26i along b and −1.9 + 22i along c."]}, "run_times": {"this_property": ["r²SCAN single point with independent-particle optics (10 atoms, 432 k-points, 216-point k-mesh for the optics, 147 bands, k·p interpolation between the k-points): 88 s on 4 vCPUs (AMD EPYC)."]}}